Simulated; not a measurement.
{"formula": "MnSO3", "space_group": "R-3", "property": "Raman spectrum", "method": {"name": "harmonic modes at Γ, from force constants by displacements in r²SCAN+U", "program": "The DFT code, with our own scripts for the modes and their symmetries", "known_error": "In our tests on 11 magnets with a gap, ten of them with a U, half of 62 measured Raman lines were met within 1.2%, and nine in ten within 3.8%."}, "notes": ["Only a few kinds of bond are examined in naming a mode's motion, so it may also stretch others.", "At third order the DFT code takes a magnet only in a GGA without a U, whose gap is usually far too narrow, and the response may then be several times too large.", "Scattering by magnons is left out.", "The remaining notes are on the crystal's structure and ground state.", "In our tests on oxides of divalent Mn or Ni, the gap in r²SCAN with a U was mostly too narrow, by up to 1.8 eV.", "r²SCAN+U can choose the wrong magnetic order, or give one to a crystal that really has none."], "structure": {"cell": {"a": 12.96, "c": 8.009}, "sites": [["Mn", "18f", 0.0458, 0.2704, 0.0895], ["S", "18f", 0.0148, 0.1707, 0.6951], ["O", "18f", 0.0136, 0.7335, 0.3664], ["O", "18f", 0.0343, 0.8548, 0.1243], ["O", "18f", 0.0897, 0.8488, 0.7211]], "relaxed_in": "r²SCAN+U (U = 1.7 eV on Mn)", "starting_structure": "a measured one from the Crystallography Open Database"}, "values": {"lines_allowed_by_symmetry": 30, "strongest_line_cm-1": null, "strongest_line_percent_of_area": null, "strongest_line_efficiency_1e-9_per_cm_per_sr": null, "total_efficiency_1e-9_per_cm_per_sr": null, "lines": [{"frequency_cm-1": 84, "symmetry": "Ag", "kinetic_energy_and_motion": "Mn 65%, O 23%"}, {"frequency_cm-1": 104, "symmetry": "Eg", "kinetic_energy_and_motion": "Mn 57%, O 35%"}, {"frequency_cm-1": 114, "symmetry": "Ag", "kinetic_energy_and_motion": "Mn 51%, O 35%"}, {"frequency_cm-1": 118, "symmetry": "Eg", "kinetic_energy_and_motion": "Mn 62%, O 20%, S 18%"}, {"frequency_cm-1": 121, "symmetry": "Ag", "kinetic_energy_and_motion": "O 46%, Mn 30%, S 23%"}, {"frequency_cm-1": 147, "symmetry": "Eg", "kinetic_energy_and_motion": "O 50%, Mn 32%, S 18%"}, {"frequency_cm-1": 147, "symmetry": "Ag", "kinetic_energy_and_motion": "Mn 68%, S 19%"}, {"frequency_cm-1": 165, "symmetry": "Eg", "kinetic_energy_and_motion": "O 37%, Mn 33%, S 30%; shifts SO₃ groups"}, {"frequency_cm-1": 204, "symmetry": "Eg", "kinetic_energy_and_motion": "O 66%, S 24%"}, {"frequency_cm-1": 208, "symmetry": "Ag", "kinetic_energy_and_motion": "O 61%, Mn 21%, S 17%"}, {"frequency_cm-1": 226, "symmetry": "Eg", "kinetic_energy_and_motion": "O 53%, Mn 25%, S 22%"}, {"frequency_cm-1": 227, "symmetry": "Ag", "kinetic_energy_and_motion": "O 74%, S 20%"}, {"frequency_cm-1": 242, "symmetry": "Eg", "kinetic_energy_and_motion": "O 50%, Mn 39%; stretches Mn–O"}, {"frequency_cm-1": 242, "symmetry": "Ag", "kinetic_energy_and_motion": "O 56%, Mn 30%; stretches Mn–O"}, {"frequency_cm-1": 263, "symmetry": "Ag", "kinetic_energy_and_motion": "O 91%; turns SO₃ groups"}, {"frequency_cm-1": 269, "symmetry": "Eg", "kinetic_energy_and_motion": "O 62%, Mn 32%; stretches Mn–O"}, {"frequency_cm-1": 279, "symmetry": "Ag", "kinetic_energy_and_motion": "O 64%, Mn 23%; stretches Mn–O"}, {"frequency_cm-1": 323, "symmetry": "Eg", "kinetic_energy_and_motion": "O 85%; turns SO₃ groups"}, {"frequency_cm-1": 449, "symmetry": "Ag", "kinetic_energy_and_motion": "O 83%, S 17%; bends SO₃ groups"}, {"frequency_cm-1": 471, "symmetry": "Eg", "kinetic_energy_and_motion": "O 87%; bends SO₃ groups"}, {"frequency_cm-1": 515, "symmetry": "Ag", "kinetic_energy_and_motion": "O 89%; bends SO₃ groups"}, {"frequency_cm-1": 521, "symmetry": "Eg", "kinetic_energy_and_motion": "O 88%; bends SO₃ groups"}, {"frequency_cm-1": 620, "symmetry": "Eg", "kinetic_energy_and_motion": "O 69%, S 30%; bends SO₃ groups"}, {"frequency_cm-1": 627, "symmetry": "Ag", "kinetic_energy_and_motion": "O 73%, S 27%; bends SO₃ groups"}, {"frequency_cm-1": 851, "symmetry": "Ag", "kinetic_energy_and_motion": "O 58%, S 42%; stretches S–O antisymmetrically"}, {"frequency_cm-1": 868, "symmetry": "Eg", "kinetic_energy_and_motion": "O 59%, S 41%; stretches S–O antisymmetrically"}, {"frequency_cm-1": 900, "symmetry": "Ag", "kinetic_energy_and_motion": "O 60%, S 39%; stretches S–O antisymmetrically"}, {"frequency_cm-1": 910, "symmetry": "Eg", "kinetic_energy_and_motion": "O 64%, S 35%; stretches S–O antisymmetrically"}, {"frequency_cm-1": 930, "symmetry": "Eg", "kinetic_energy_and_motion": "O 73%, S 27%; stretches S–O"}, {"frequency_cm-1": 979, "symmetry": "Ag", "kinetic_energy_and_motion": "O 74%, S 26%; stretches S–O symmetrically"}], "optical_modes_by_where_symmetry_allows_them": {"Raman": "15Ag + 15Eg", "infrared": "14Au + 14Eu"}}, "ground_state": {"method": "r²SCAN+U", "program": "dft", "energy_above_hull_meV_per_atom": 89, "magnetic_order": "antiferromagnetic"}, "notes_on_the_results": {"notes": ["The run for the Raman lines' strengths gave no result.", "A separate calculation of its harmonic spectrum, by frozen waves, found no imaginary mode at its own wavevectors."]}, "run_times": {"this_property": ["r²SCAN+U finite-difference Γ-point phonons with their ground state (60 atoms, 3×3×3 k-mesh, spin-polarised): 2.0 h on 16 vCPUs (AMD EPYC).", "PBEsol single point (60 atoms, 3×3×3 k-mesh, spin-polarised): 12 s on 16 vCPUs (AMD EPYC).", "PBEsol DFPT Raman tensors and χ⁽²⁾ with their ground state, stopped by an error (60 atoms, 3×3×3 k-mesh, spin-polarised): 31 min on 16 vCPUs (AMD EPYC).", "Together these used 41 vCPU-hours."]}}